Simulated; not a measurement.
{"formula": "Li2CoAlO4", "space_group": "C2/m", "property": "orbital make-up of the electronic states", "method": {"name": "r²SCAN+U (U = 2.3 eV on Co), with Löwdin's projections of the states", "program": "our DFT code", "known_error": "In our tests on eleven compounds of Cr to Ni, VASP's U, which acts on other orbitals than our DFT code's, gave the d states 1 to 9 points more of the valence edge, in one made the lowest empty state another band's, and moved the d states' centre up by up to 0.4 eV and the anion's p down by up to 0.6 in the five where those were compared, while another choice of orbitals often changes a share by 10 to 60% of itself."}, "notes": ["Our DFT code projects the states on free atoms' orbitals, made orthogonal by Löwdin's method, and our own script averages over energy, so counts and shares are approximate.", "A shell's centre is the mean energy of the middle 80% of its filled states, over all its element's atoms, and its marks are the means around their 10% and 90% points. Its count includes its share of the bonds, so a formally empty shell has one too.", "What a shell has below the lowest energy that is counted, as in the 2s bands of N, O and F, is left out, so its count can be short.", "Energies are from the valence-band top, and states are counted down to −12 eV. A shell may have gaps between its marks, so its centre is a mean and needn't be a level. Weight in a distant band can pull a mark far out, and the centre too.", "The U lowers the filled states of the shell that it acts on and raises the empty ones, so these figures depend on its size.", "The shares of the highest filled and the lowest empty state are means over any states that are degenerate with them. Those within 0.3 eV can differ, since a flatter band nearby can outweigh that state.", "The rest of the states lies in shells that aren't named, such as most elements' outer s, or in no orbital, as between the atoms. Most metals' empty p shells aren't projected on, so their neighbours' counts and shares take in part of that weight.", "The remaining notes are on the crystal's structure and ground state.", "In a compound of low-spin Fe, Co or Ni without moments, the gap in r²SCAN+U can be too wide as well as too narrow."], "structure": {"cell": {"a": 9.548, "b": 2.8, "c": 4.844, "beta": 99.77}, "sites": [["Li", "4i", 0.2555, 0, 0.7551], ["Co", "2a", 0, 0, 0], ["Al", "2d", 0, 0.5, 0.5], ["O", "4i", 0.1089, 0, 0.3733], ["O", "4i", 0.3911, 0, 0.1337]], "relaxed_in": "r²SCAN+U (U = 2.3 eV on Co)", "starting_structure": "a calculated one from the Materials Project"}, "values": {"filled_shells": {"Co 3d": {"electrons_per_atom": 7.2, "centre_eV": -1.77, "lower_mark_eV": -4.9, "upper_mark_eV": -0.3}, "Al 3p": {"electrons_per_atom": 0.6, "centre_eV": -4.31, "lower_mark_eV": -5.5, "upper_mark_eV": -1.7}, "O 2p": {"electrons_per_atom": 5.2, "centre_eV": -2.93, "lower_mark_eV": -5.4, "upper_mark_eV": -0.7}}, "shares_within_0.3_eV_of_the_valence_band_top_percent": {"Co 3d": 55, "O 2p": 43, "Al 3p": 1, "the rest": 1}, "shares_within_0.3_eV_of_the_conduction_band_bottom_percent": {"Co 3d": 69, "O 2p": 24, "Al 3p": 1, "the rest": 6}, "shares_of_the_highest_filled_state_percent": {"Co 3d": 62, "O 2p": 35, "Al 3p": 1, "the rest": 2}, "shares_of_the_lowest_empty_state_percent": {"Co 3d": 70, "O 2p": 19, "Al 3p": 2, "the rest": 9}}, "ground_state": {"method": "r²SCAN+U", "program": "our DFT code", "energy_above_hull_meV_per_atom": 0, "magnetic_order": "none"}, "run_times": {"this_property": ["Our DFT code, r²SCAN+U single point with density of states (8 atoms, 486 k-points, 5,292-point k-mesh for the density of states): 15 s on 16 vCPUs (AMD EPYC)."]}}